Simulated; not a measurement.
{"formula": "C15H16AgN3O3S", "space_group": "P-1", "property": "electric field gradients and quadrupole couplings", "method": {"name": "r²SCAN+rVV10", "program": "dft", "known_error": "In our tests on 74 crystals, 83 quadrupole couplings of various elements lay typically 10% from the measured ones, and within 25% four times in five, though small ones can be far off."}, "notes": ["The gradients are for atoms at rest. Vzz is the tensor's principal value of largest size. A coupling is the size of eQVzz/h, for the isotope's tabulated quadrupole moment Q (Stone, IAEA, INDC(NDS)-0833, 2021). A site's number counts its element's sites in the structure's order.", "Our tests had no ²H, and no ¹⁴N in a molecule. Where water or a CH₃, NH₃ or NH₄ group turns, a measured coupling is an average, and can be far smaller.", "The remaining notes are on the crystal's structure and ground state.", "r²SCAN+rVV10 puts Cu's and Ag's filled d levels too high, so such a compound's gap is typically 0.6 to 1.1 eV too narrow, and can close."], "caution": "Some of these results are doubtful; see the notes after them.", "values": {"sites": {"Ag": {"Vzz_1e21_V_per_m2": 18.1, "asymmetry": 0.64}, "C1": {"Vzz_1e21_V_per_m2": 3.94, "asymmetry": 0.36}, "C2": {"Vzz_1e21_V_per_m2": 0.68, "asymmetry": 0.42}, "C3": {"Vzz_1e21_V_per_m2": 1.75, "asymmetry": 0.47}, "C4": {"Vzz_1e21_V_per_m2": 2.92, "asymmetry": 0.15}, "C5": {"Vzz_1e21_V_per_m2": -3.03, "asymmetry": 0.25}, "C6": {"Vzz_1e21_V_per_m2": 1.83, "asymmetry": 0.28}, "C7": {"Vzz_1e21_V_per_m2": 3.19, "asymmetry": 0.94}, "C8": {"Vzz_1e21_V_per_m2": 2.04, "asymmetry": 0.78}, "C9": {"Vzz_1e21_V_per_m2": -2.35, "asymmetry": 0.62}, "C10": {"Vzz_1e21_V_per_m2": 1.8, "asymmetry": 0.63}, "C11": {"Vzz_1e21_V_per_m2": -2.72, "asymmetry": 0.16}, "C12": {"Vzz_1e21_V_per_m2": 2.27, "asymmetry": 0.23}, "C13": {"Vzz_1e21_V_per_m2": 2.29, "asymmetry": 0.57}, "C14": {"Vzz_1e21_V_per_m2": 4.08, "asymmetry": 0.04}, "C15": {"Vzz_1e21_V_per_m2": 2.96, "asymmetry": 0.23}, "O1": {"Vzz_1e21_V_per_m2": -10.7, "asymmetry": 0.81, "isotope": "17O", "quadrupole_coupling_size_MHz": 6.61, "highest_NQR_line_MHz": 1.8}, "O2": {"Vzz_1e21_V_per_m2": -11.9, "asymmetry": 0.69, "isotope": "17O", "quadrupole_coupling_size_MHz": 7.36, "highest_NQR_line_MHz": 2.05}, "O3": {"Vzz_1e21_V_per_m2": -14.2, "asymmetry": 0.43, "isotope": "17O", "quadrupole_coupling_size_MHz": 8.82, "highest_NQR_line_MHz": 2.56}, "N1": {"Vzz_1e21_V_per_m2": -7.68, "asymmetry": 0.39, "Vzz_axis": "at 89° to the line to its nearest atom, an H", "isotope": "14N", "quadrupole_coupling_size_MHz": 3.79, "highest_NQR_line_MHz": 3.22}, "N2": {"Vzz_1e21_V_per_m2": -5.57, "asymmetry": 0.3, "Vzz_axis": "at 56° to its shortest bond (to C)", "isotope": "14N", "quadrupole_coupling_size_MHz": 2.76, "highest_NQR_line_MHz": 2.27}, "N3": {"Vzz_1e21_V_per_m2": -7.71, "asymmetry": 0.37, "Vzz_axis": "at 89° to the line to its nearest atom, an H", "isotope": "14N", "quadrupole_coupling_size_MHz": 3.81, "highest_NQR_line_MHz": 3.21}, "H1": {"Vzz_1e21_V_per_m2": 2.8, "asymmetry": 0.03, "isotope": "2H", "quadrupole_coupling_size_MHz": 0.194, "highest_NQR_line_MHz": 0.147}, "H2": {"Vzz_1e21_V_per_m2": 2.87, "asymmetry": 0.1, "isotope": "2H", "quadrupole_coupling_size_MHz": 0.198, "highest_NQR_line_MHz": 0.153}, "H3": {"Vzz_1e21_V_per_m2": 2.9, "asymmetry": 0.06, "isotope": "2H", "quadrupole_coupling_size_MHz": 0.201, "highest_NQR_line_MHz": 0.154}, "H4": {"Vzz_1e21_V_per_m2": 2.89, "asymmetry": 0.26, "isotope": "2H", "quadrupole_coupling_size_MHz": 0.2, "highest_NQR_line_MHz": 0.163}, "H5": {"Vzz_1e21_V_per_m2": 2.77, "asymmetry": 0.02, "isotope": "2H", "quadrupole_coupling_size_MHz": 0.191, "highest_NQR_line_MHz": 0.144}, "H6": {"Vzz_1e21_V_per_m2": 2.85, "asymmetry": 0.03, "isotope": "2H", "quadrupole_coupling_size_MHz": 0.197, "highest_NQR_line_MHz": 0.149}, "H7": {"Vzz_1e21_V_per_m2": 2.87, "asymmetry": 0.26, "isotope": "2H", "quadrupole_coupling_size_MHz": 0.198, "highest_NQR_line_MHz": 0.162}, "H8": {"Vzz_1e21_V_per_m2": 2.6, "asymmetry": 0.08, "isotope": "2H", "quadrupole_coupling_size_MHz": 0.18, "highest_NQR_line_MHz": 0.139}, "H9": {"Vzz_1e21_V_per_m2": 2.91, "asymmetry": 0.09, "isotope": "2H", "quadrupole_coupling_size_MHz": 0.201, "highest_NQR_line_MHz": 0.156}, "H10": {"Vzz_1e21_V_per_m2": 2.94, "asymmetry": 0.07, "isotope": "2H", "quadrupole_coupling_size_MHz": 0.203, "highest_NQR_line_MHz": 0.156}, "H11": {"Vzz_1e21_V_per_m2": 2.91, "asymmetry": 0.07, "isotope": "2H", "quadrupole_coupling_size_MHz": 0.201, "highest_NQR_line_MHz": 0.155}, "H12": {"Vzz_1e21_V_per_m2": 2.7, "asymmetry": 0.02, "isotope": "2H", "quadrupole_coupling_size_MHz": 0.186, "highest_NQR_line_MHz": 0.141}, "H13": {"Vzz_1e21_V_per_m2": 2.9, "asymmetry": 0.06, "isotope": "2H", "quadrupole_coupling_size_MHz": 0.201, "highest_NQR_line_MHz": 0.153}, "H14": {"Vzz_1e21_V_per_m2": 2.72, "asymmetry": 0.05, "isotope": "2H", "quadrupole_coupling_size_MHz": 0.188, "highest_NQR_line_MHz": 0.143}, "H15": {"Vzz_1e21_V_per_m2": 2.77, "asymmetry": 0.06, "isotope": "2H", "quadrupole_coupling_size_MHz": 0.192, "highest_NQR_line_MHz": 0.146}, "H16": {"Vzz_1e21_V_per_m2": 2.8, "asymmetry": 0.05, "isotope": "2H", "quadrupole_coupling_size_MHz": 0.194, "highest_NQR_line_MHz": 0.148}, "S": {"Vzz_1e21_V_per_m2": -20.1, "asymmetry": 0.81, "isotope": "33S", "quadrupole_coupling_size_MHz": 33.7, "highest_NQR_line_MHz": 18.6}}}, "structure": {"cell": {"a": 7.528, "b": 9.807, "c": 11.405, "alpha": 73.64, "beta": 75.05, "gamma": 74.55}, "sites": [["Ag", "2i", 0.1255, 0.4897, 0.0824], ["C", "2i", 0.0266, 0.2486, 0.827], ["C", "2i", 0.1262, 0.0987, 0.8085], ["C", "2i", 0.1592, 0.7571, 0.5368], ["C", "2i", 0.1682, 0.8305, 0.6218], ["C", "2i", 0.223, 0.6061, 0.5572], ["C", "2i", 0.2393, 0.7559, 0.7284], ["C", "2i", 0.2434, 0.1555, 0.1568], ["C", "2i", 0.2682, 0.3987, 0.4601], ["C", "2i", 0.273, 0.2548, 0.3109], ["C", "2i", 0.2928, 0.5289, 0.6649], ["C", "2i", 0.2999, 0.6053, 0.749], ["C", "2i", 0.3236, 0.0171, 0.2148], ["C", "2i", 0.3562, 0.1179, 0.375], ["C", "2i", 0.3823, -0.001, 0.3255], ["C", "2i", 0.4837, 0.3352, 0.8732], ["O", "2i", 0.0564, 0.2894, 0.915], ["O", "2i", 0.0823, 0.6744, 0.2448], ["O", "2i", 0.3361, 0.3001, 0.5394], ["N", "2i", 0.2108, 0.542, 0.4661], ["N", "2i", 0.2203, 0.2726, 0.2023], ["N", "2i", 0.2381, 0.3809, 0.3509], ["H", "2i", 0.0218, 0.0347, 0.8195], ["H", "2i", 0.1042, 0.8154, 0.4532], ["H", "2i", 0.1199, 0.9475, 0.6045], ["H", "2i", 0.1519, 0.6115, 0.3941], ["H", "2i", 0.2069, 0.1086, 0.7132], ["H", "2i", 0.2192, 0.0433, 0.8743], ["H", "2i", 0.1755, 0.4727, 0.2943], ["H", "2i", 0.1933, 0.1766, 0.0709], ["H", "2i", 0.2474, 0.8129, 0.795], ["H", "2i", 0.3388, 0.9261, 0.1743], ["H", "2i", 0.3396, 0.4127, 0.68], ["H", "2i", 0.3726, 0.2828, 0.874], ["H", "2i", 0.3979, 0.1092, 0.4609], ["H", "2i", 0.4475, 0.8924, 0.3736], ["H", "2i", 0.4062, 0.6671, 0.21], ["H", "2i", 0.4534, 0.7178, 0.0449], ["S", "2i", 0.3872, 0.5197, 0.8872]], "relaxed_in": "r²SCAN+rVV10", "starting_structure": "a measured one from the Crystallography Open Database"}, "ground_state": {"method": "r²SCAN+rVV10", "program": "dft", "energy_above_hull_meV_per_atom": 181, "magnetic_order": "none"}, "notes_on_the_results": {"notes": ["By Löwdin's projections, N1's p orbital along the axis of Vzz holds 1.61 electrons, and the two across it 1.24 each on average; N2's p orbital along the axis of Vzz holds 1.55 electrons, and the two across it 1.22 each on average; N3's p orbital along the axis of Vzz holds 1.61 electrons, and the two across it 1.24 each on average. These counts move charge from anions to cations, so they compare only between sites with like neighbours, and to about 0.03 electron. In our tests such counts followed large changes of a gradient, but not always those of about 10%.", "Where the asymmetry is near 1, Vzz's sign and axis say little."]}, "run_times": {"this_property": ["r²SCAN+rVV10 single point with electric field gradients (78 atoms, 60 k-points): 36 s on 16 vCPUs (AMD EPYC).", "r²SCAN+rVV10 single point (78 atoms, 60 k-points): 63 s on 16 vCPUs (AMD EPYC).", "Together these used 26 vCPU-minutes."]}}